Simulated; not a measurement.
{"formula": "MgZn2As2", "space_group": "P-3m1", "property": "spin–orbit splittings at the band edges", "method": {"name": "r²SCAN with spin–orbit coupling", "program": "dft", "known_error": "In our tests on 11 semiconductors with no atom heavier than tellurium, r²SCAN's split-off energies were typically 5% under the measured ones (in Carrier and Wei, arXiv:cond-mat/0403409), while its gaps are usually too narrow, and its spin splittings have had only one test against measurement (Sakano et al., arXiv:1205.3005)."}, "notes": ["The bands, and so the gap, were made self-consistent with spin–orbit coupling, with no atom moved.", "The crystal has an inversion, which with time reversal keeps every level twofold, so no band's spins are split.", "Coordinates of k are in the reciprocal axes of the conventional cell."], "caution": "The crystal's structure or ground state is in some doubt; see the notes after the results.", "structure": {"cell": {"a": 4.05, "c": 6.688}, "sites": [["Mg", "1a", 0, 0, 0], ["Zn", "2d", "1/3", "2/3", 0.3732], ["As", "2d", "1/3", "2/3", 0.7605]], "relaxed_in": "r²SCAN", "starting_structure": "a calculated one, made by putting other elements into a structure from the Materials Project or the Crystallography Open Database and relaxing it with the learned potential PET-OMat"}, "values": {"r²SCAN_gap_without_the_coupling_eV": 0.49, "r²SCAN_gap_with_the_coupling_eV": 0.4, "valence_top_at": "Γ", "conduction_bottom_at": "near k = (0.41, 0, 0.34)", "valence_split_off_energy_eV": 0.29, "valence_spin_splitting_meV": 0, "valence_spin_splitting_coefficient_α_eV_Å": 0, "conduction_spin_splitting_meV": 0, "conduction_spin_splitting_coefficient_α_eV_Å": 0}, "ground_state": {"method": "r²SCAN", "program": "dft", "energy_above_hull_meV_per_atom": 0, "magnetic_order": "none"}, "notes_on_the_results": {"notes": ["Without the coupling, the valence edge at Γ has three levels within 81 meV. With it, the second pair of levels there lies 50 meV lower than the first, and the third 319 meV lower. That fits one threefold level which the crystal field has split, with a split-off energy of 286 meV, though the levels' orbitals weren't examined.", "Without the coupling, the conduction edge isn't a threefold level that lies clear of the other bands, so it gets no split-off energy.", "The remaining notes are on the crystal's structure and ground state.", "In r²SCAN, a gap as narrow as this crystal's is often half the real one, or less."]}, "run_times": {"this_property": ["r²SCAN+SOC single point with band energies (5 atoms, 196 k-points, with a search for the band edges over many further k-points): 7 s on 16 vCPUs (AMD EPYC)."]}}